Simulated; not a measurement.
{"formula": "RuIrPdPt", "space_group": "P4mm", "property": "optical response and colour of a metal", "method": {"name": "r²SCAN", "program": "dft", "known_error": "In our tests on 21 metals, its reflectance near 633 nm missed the measured one by 4 percentage points in the median, but by 19 to 28 in copper, TiN and AuAl₂, and in an earlier test by 38 in VN."}, "notes": ["The spectrum is that of independent particles, without local fields or spin–orbit coupling. The free electrons' damping isn't calculated, but taken as 0.1 eV. The transitions between bands are smeared by 0.1 eV, and their lifetimes, which would smooth peaks and dips, are left out.", "A reflectance is a flat surface's at normal incidence, and the colour is that of its mirror reflection in daylight. They and ε are means over polarisations. The film is free-standing and has that mean ε, and the sunlight is AM1.5G. The sphere is far smaller than the wavelength, and a value for a range is a mean over photon energy.", "The lowest plasmon is taken as the first energy at which ε₁ rises through zero with an ε₂ under 2, or under 5 if that zero is sharp."], "structure": {"cell": {"a": 2.722, "c": 7.804}, "sites": [["Ru", "1a", 0, 0, 0], ["Ir", "1b", 0.5, 0.5, 0.2267], ["Pd", "1a", 0, 0, 0.4844], ["Pt", "1b", 0.5, 0.5, 0.75]], "relaxed_in": "r²SCAN", "starting_structure": "a calculated one from the Alexandria database"}, "values": {"unscreened_plasma_energy_of_free_electrons_eV": 6.76, "least_unscreened_plasma_energy_over_polarisations_eV": 5.3, "polarisation_of_plasmon_and_onset": "across c", "lowest_plasmon_eV": null, "interband_onset_eV": null, "reflectance_percent": {"450 nm": 73, "550 nm": 77, "633 nm": 81, "650 nm": 81}, "permittivity_at_633_nm": {"ε1": -33, "ε2": 31}, "interband_ε2": {"0.5 eV": 211, "0.75 eV": 149, "1 eV": 97, "1.25 eV": 71, "1.5 eV": 58, "2 eV": 29, "3 eV": 17, "5 eV": 4.8}, "plasmonic_quality_−ε1/ε2_at_633_nm": 1.1, "colour_CIELAB": {"L*": 91, "a*": 1, "b*": 3, "C*": 3}, "sunlight_absorbed_by_an_opaque_piece_percent": 20, "daylight_through_a_10_nm_film_percent": 11, "width_of_hyperbolic_range_eV": 0.0, "absorption_of_a_small_sphere_in_water_um2_per_um3": {"400 to 700 nm": 7.6, "700 to 1350 nm": 1.5}, "mean_interband_ε2_from_800_to_2500_nm": 112}, "ground_state": {"method": "r²SCAN", "program": "dft", "energy_above_hull_meV_per_atom": 17, "magnetic_order": "none"}, "notes_on_the_results": {"notes": ["The free electrons' plasma energy is 6.76 eV (7.4 across c and 5.3 along c). The plasmon is given for light polarised across c, where the crystal conducts best. That polarisation's ε₁ first rises through zero at 8.77 eV, but with an ε₂ of 2.6 that is too damped to count as a plasmon. With such a loss a zero counts only if its width is under a fifth of its energy, and this one's width is 4.52 eV. That polarisation has no plasmon up to 24 eV.", "For light polarised across c, the ε₂ of the transitions between bands is already over 1 at 0.3 eV, the lowest energy that is looked at, so no onset is given.", "The absorption of a small sphere of it in water has no strong, clear peak between 0.5 and 5 eV, but rises to 79 μm² per μm³ by 5 eV. The sphere's plasmon needs ε₁ near −3.5 and a small ε₂."]}, "run_times": {"this_property": ["r²SCAN single point with independent-particle optics (4 atoms, 968 k-points, 484-point k-mesh for the optics, 76 bands, k·p interpolation between the k-points): 66 s on 4 vCPUs (Intel Xeon)."]}}